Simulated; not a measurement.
{"formula": "C16H18ClNO2S", "space_group": "P-1", "property": "effective masses", "method": {"name": "r²SCAN+rVV10 without spin–orbit coupling or phonons, as the bare bands' conductivity masses, averaged over each edge's carriers at 300 K", "program": "The DFT code and BoltzTraP2 26.3.1"}, "notes": ["A carrier's mass is the harmonic mean over directions.", "The distance to the next band is the least at one k-point, among the states within 0.1 eV of the edge.", "A density-of-states mass gives the effective density of states at 300 K, and can lie under the conductivity mass where a band isn't parabolic.", "Values are capped at 50 mₑ. A heavier mass is only rough, and the interpolation's noise can make it far too light.", "Coordinates of k are in the reciprocal axes of the conventional cell.", "The remaining notes are on the crystal's structure and ground state.", "In a crystal of molecules, the gap in r²SCAN+rVV10 was typically 35 to 45% narrower than by G₀W₀ in our tests."], "values": {"electron_mass_mₑ": 11, "electron_masses_by_direction_mₑ": {"at 17° from b": 6.0, "at 19° from [011]": 12, "at 13° from the normal to the bc plane": "over 50"}, "electron_density_of_states_mass_mₑ": 7.9, "effective_density_of_conduction_states_at_300_K_per_cm3": 5.6e+20, "conduction_bottom_at": "zone-boundary point k = (0, 0, 0.5)", "distance_to_the_next_conduction_band_eV": 0.0, "hole_mass_mₑ": 6.1, "hole_masses_by_direction_mₑ": {"at 4° from a": 3.2, "at 3° from the normal to the ab plane": 6.9, "at 11° from b": 26}, "hole_density_of_states_mass_mₑ": 5.1, "effective_density_of_valence_states_at_300_K_per_cm3": 2.9e+20, "valence_top_at": "zone-boundary point k = (0, 0.5, −0.5)", "distance_to_the_next_valence_band_eV": 0.22}, "structure": {"cell": {"a": 8.28, "b": 9.883, "c": 10.211, "alpha": 114.67, "beta": 92.41, "gamma": 97.94}, "sites": [["C", "2i", 0.0004, 0.1403, 0.2077], ["C", "2i", 0.0158, 0.4249, 0.7675], ["C", "2i", 0.0365, 0.6924, 0.1754], ["C", "2i", 0.0979, 0.8234, 0.875], ["C", "2i", 0.0918, 0.8609, 0.6673], ["C", "2i", 0.1664, 0.1493, 0.8306], ["C", "2i", 0.1921, 0.7344, 0.6443], ["C", "2i", 0.2304, 0.0047, 0.74], ["C", "2i", 0.256, 0.7981, 0.8062], ["C", "2i", 0.3433, 0.958, 0.8332], ["C", "2i", 0.3709, 0.3049, 0.5889], ["C", "2i", 0.413, 0.5529, 0.1574], ["C", "2i", 0.4121, 0.2251, 0.6663], ["C", "2i", 0.438, 0.4572, 0.6403], ["C", "2i", 0.4527, 0.4719, 0.234], ["C", "2i", 0.4804, 0.7046, 0.2065], ["H", "2i", -0.004, 0.1001, 0.6591], ["H", "2i", -0.0057, 0.3741, 0.6492], ["H", "2i", 0.0196, 0.8571, 0.574], ["H", "2i", 0.0547, 0.4832, 0.1906], ["H", "2i", 0.0062, 0.644, 0.0582], ["H", "2i", 0.0764, 0.8231, 0.9785], ["H", "2i", 0.1145, 0.6235, 0.6053], ["H", "2i", 0.1182, 0.105, 0.1853], ["H", "2i", 0.1463, 0.4717, 0.7989], ["H", "2i", 0.1687, 0.7318, 0.2006], ["H", "2i", 0.2891, 0.7306, 0.5739], ["H", "2i", 0.334, 0.7361, 0.8403], ["H", "2i", 0.2865, 0.2478, 0.4906], ["H", "2i", 0.3585, 0.0401, 0.9459], ["H", "2i", 0.3302, 0.4956, 0.0582], ["H", "2i", 0.3982, 0.3538, 0.1938], ["H", "2i", 0.4042, 0.5202, 0.5816], ["H", "2i", 0.451, 0.7663, 0.1452], ["O", "2i", 0.1943, 0.0058, 0.4754], ["O", "2i", 0.2259, 0.2324, 0.956], ["N", "2i", 0.0423, 0.1758, 0.7611], ["S", "2i", 0.3316, 0.026, 0.5855], ["Cl", "2i", 0.4477, 0.0513, 0.2165]], "relaxed_in": "r²SCAN+rVV10", "starting_structure": "a measured one from the Crystallography Open Database"}, "ground_state": {"method": "r²SCAN+rVV10", "program": "dft", "energy_above_hull_meV_per_atom": 233, "magnetic_order": "none"}, "notes_on_the_results": {"notes": ["Electrons, whose edge lies at the zone-boundary point k = (0, 0, 0.5): 6.04 mₑ at 17° from b, 11.7 at 19° from [011] and 54 at 13° from the normal to the bc plane, with a harmonic mean of 11.1. Their density-of-states mass, with all bands and valleys, is 7.94 mₑ. At the edge's own wavevector, the next band lies 0.09 eV higher. Among the states within 0.1 eV of the edge, that vertical distance falls to zero."], "on_the_method": {"known_error": "We have no test on crystals of molecules or on bands as narrow as its electrons' and holes', whose masses depend strongly on the functional, and whose real carriers often hop as small polarons."}}, "run_times": {"this_property": ["r²SCAN+rVV10 single point with band energies, 5 runs (78 atoms, 18 k-points): from 20 s (bands at 7 k-points) to 2.8 min (bands at 320 k-points) on 16 vCPUs (Intel Xeon), summing to 8.1 min.", "BoltzTraP2, band interpolation and Boltzmann transport (78 atoms, 6 bands, 306 irreducible k-points): 4 s on 4 vCPUs (AMD EPYC).", "Together these used 2.2 vCPU-hours."]}}